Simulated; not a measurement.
{"film": "amorphous In–Nb oxide (In:Nb = 5:1)", "defect": "one added H", "series": "Added H atoms in amorphous In–Nb oxide (In:Nb = 5:1), from site to site", "method": "Plane-wave PAW DFT in our DFT code, at the one k-point (¼, ¼, ¼) and at the film's own fixed lattice. r²SCAN found the structures, with the middle of a smooth cutoff at 330 eV in the searches and then at 540 eV. HSE06, DD-PBE0 and HISS are single points at those structures, at 510 eV. DD-PBE0 has 1/ε∞ = 0.242 of exact exchange, by the film's calculated ε∞, and HISS is a double range-separated hybrid. An even number of electrons was relaxed without spin, and then tested for a lower magnetic state in r²SCAN, but in the hybrids' single points only at saddles with a narrow gap, and where Nb has about a fifth or more of r²SCAN's highest filled level. \"HSE06, relaxed\" is no single point, but has each structure converged again in HSE06. At each charge DFT relaxed starting structures about the site, and for a full shell that stayed there a learned potential proposed more. The lowest form at the site was taken, which needn't be the lowest in the cell. Where hops were searched, it then settled, step by step, into any lower minimum that it reaches with its electrons kept, either over less than 0.2 eV or, if that minimum is no hop away, by a way no higher than its lowest hop. Values are for the settled form unless they say otherwise. No search was made for single electrons on one or two Nb ions, which r²SCAN may not hold. H was searched throughout one sphere, of radius 3.5 Å about an O, so its forms lie at different places. At +1 it's a hydroxyl. At −1 it was searched as H⁻ on metal, and separately as a hydroxyl beside two electrons that metals trap within 4.2 Å of the H, and a level takes the lower of those in each method unless it says otherwise. That second search mostly began by drawing two metals together as the O between them made way, or by making room for a lone pair on any Sn, Sb or Ge. It had no learned potential, hops or settling, so how fast its form arises is unknown, and charge 0 wasn't started from it. A hop moves an O or H by over 1.5 Å to another site, or changes what an H is bonded to. It keeps any trapped electrons at every minimum and saddle on its way, and in r²SCAN has a barrier back of at least 0.15 eV. Its barrier is r²SCAN's highest saddle over the start, with no zero-point energy or correction for images. Where it has several, those within 0.1 eV of that one were tested too, and some lower ones, as where its prefactor is large. Its rate adds the waiting time over any of them that lengthens the wait by a quarter or more in some method. An untested one may still be the slowest. A rate is along that one way, and counts no time in any minimum but the start. A hop's end may fall further. A single hop may be undone, so these aren't the activation energies of diffusion. Climbing-image nudged elastic bands (NEBs) ran towards the likeliest neighbouring minima. A saddle was sought at each hump, and any that converged was relaxed down both sides, until saddles, or NEBs with no hump, joined the two ends, or a few rounds had run. The lowest hops found are given, with each sort of end in turn. Rates are from harmonic transition-state theory with quantum modes and no thermal expansion, times Skodje and Truhlar's tunnelling factor for a parabolic barrier. A prefactor is one saddle's rate divided by exp(−barrier/kT), so it includes the zero-point energy, which the barrier leaves out. Every method's rate has r²SCAN's prefactor, in which any other mode within 15 cm⁻¹ of zero counts as 15. The modes are the whole cell's, at the lower cutoff. Structures and charges are r²SCAN's. A metal counts as bonded to O and to H within 2.65 and 2.45 Å for In and 2.65 and 2.35 Å for Nb. A bond to O is broken or made if it passes that by 0.15 Å on both sides. Coordinates are in Å from the O, the vacant site, the H or the middle of two H.", "film's_making": "The film is modelled by 6 cubic and periodic cells of 160 atoms, with no surface and no hydrogen of their own. They're fully oxidised (In at +3, Nb at +5), so no cation dopes them, and they have no carriers. A learned potential cooled each from a melt, at 30 K/ps from 1,900 to 700 K, at no pressure. Its cations began mixed at random, and cells so small can't show whether they would separate. r²SCAN relaxed the cells to zero pressure, though a cube keeps a shear stress, mostly of 1 to 2 GPa, and aged them: it put a vacancy (neutral, and +2) or a proton at each O, or a hydride beside each metal atom, relaxed, undid that and relaxed again, and kept forms that were over 0.04 eV lower with no O–O or metal–metal bond. A wider search can still find lower ones. A sputtered or ALD film isn't made so, and its structure may differ.", "known_errors": "A random sample of defects was repeated, across some tens of amorphous oxides of In or Sn with various other cations. At the same structures, 55 r²SCAN barriers differed in VASP by 0.04 eV (root mean square; 5% of their mean). Against the RPA at the same structures, 227 barriers differed by 14% of their mean in r²SCAN, 8% in HSE06, 7% in DD-PBE0 and 18% in HISS (root mean squares). On average r²SCAN's were 7% lower, and HISS's 7% higher. The following tests are of the same methods in amorphous In–Ga–Zn oxides, and not in this film. At 34 sites r²SCAN's search was repeated with twice the effort and another seed. Of their 50 lowest barriers, 37 stayed within 0.05 eV. The rest moved by a median of 24%, and three several-fold, mostly as the defect began in another form. At the full cutoff and with opposite finite differences, 12 hops' r²SCAN prefactors moved by 0.08 of a decade (root mean square; 20%), but the harmonic approximation itself wasn't tested. Converged again in cells eight times as large, in r²SCAN at the lower cutoff, 61 barriers moved by 0.10 eV (root mean square; 12% of their mean), and most where the defect rearranges the film widely. Nine more had saddles whose filled level lay over r²SCAN's conduction edge or within 0.3 eV of it, and at least four of those ionised. Even with their electrons kept at the defect, the nine fell by 25% on average (17% in HSE06 at those structures), and two by over 75%. ", "lab_check": "Nothing that this method gives for defects in this film has been checked against measurements. Against six measured amorphous oxides with Sn or Mg, HSE06's gaps were on average 31% too narrow, and HISS's and DD-PBE0's 12 and 15% off (root mean squares). What follows is of the same method in oxides of In, Ga and Zn alone. We found no measurement of single hops in a film, or of H⁻'s, so only H⁺'s long-range diffusion was tested. For H⁺ in crystalline In₂O₃, HSE06's diffusivity at 450 °C was 6 times the measured one, within our bar of 30 times, but its activation energy was 44% (0.21 eV) too high, which misses our bar of 25%. In amorphous InGaZnO₄, HSE06's diffusivity (a geometric mean of eight cells) was off from four measured ones by a factor of 12 (from the logarithms' root mean square), within the bar of 30, being about 12 times too low at 100 °C and 19 times too high at 400. Its activation energy was 54% (0.44 eV) over the slope through those four, which misses the bar of 25%, and the other methods' were 46 to 68% over. The search was widened after the first comparison, in which HSE06 had a factor of 14 and 61%. The four are from one study, by way of a later paper's figure, of films rich in H whose ratio we took to be 1:1:1, and don't lie on one line: deuterium's slope up to 200 °C is 0.89 eV, and H's from 300 °C is 1.29. In crystalline ZnO, where we set no bar as measured slopes disagree, HSE06's diffusivity at 300 °C was about 85 times two measured ones, which traps may lower. Models of films' anneals and transistors' drift that were built on like calculations have missed their tests against measurements.", "cell": {"atoms": "In50 Nb10 O100", "side_Å": 13.0, "film's_density_g/cm³": 6.45}, "site": "cell 3, site 82, an O that was chosen at random, apart from its cell's others", "charges": [{"charge": "+1", "start": {"hydrogen_is": "a hydroxyl", "hydrogen": [{"nearest_O_Å": 0.967, "next_O_Å": 2.29, "between_those_O_Å": 2.6, "nearest_O's_metals": "Nb at 2.17 Å (7 O), In at 2.40 Å (6 O)", "Bader_charge_e": 0.57}]}, "search": "31 relaxations at neighbouring places, 25 NEBs and 27 saddles", "hops": [{"hop": "the proton moves to another O", "saddles_on_the_way": 1, "at_the_highest": "a rearrangement on the way", "H_moves_Å": [2.13], "film's_change": {"furthest_move": "O by 1.56 Å", "move_over_0.5_Å": "3 O", "bonds_broken": "2 In–O and 1 Nb–O", "bonds_made": "1 In–O and 1 Nb–O"}, "saddle": {"its_unstable_mode_moves_most": "O", "hydrogen": [{"nearest_O_Å": 0.973, "next_O_Å": 1.97, "between_those_O_Å": 2.69, "nearest_O's_metals": "Nb at 1.97 Å (6 O)", "Bader_charge_e": 0.61}], "moving_O's_metals": "In at 2.05 Å (5 O), In at 2.08 Å (5 O), Nb at 2.56 Å (5 O)", "atoms_within_3.5_Å_of_the_moving_O_xyz": "O 0.00 0.00 0.00; H 0.52 1.16 1.50; In -0.53 -1.80 -0.82; In 1.08 1.26 -1.25; Nb -2.21 1.29 -0.13; O -0.70 2.47 -0.49; O 1.39 1.25 1.92; O -2.51 -0.35 -0.95; Nb 2.42 -0.42 1.80; O 1.08 -0.23 -2.86; O -2.42 1.08 1.63; O -1.38 -2.69 0.95; O 2.87 -1.31 0.20; O 1.15 -1.71 2.60", "imaginary_wavenumber_cm⁻¹": 119}, "end": {"hydrogen_is": "a hydroxyl", "hydrogen": [{"nearest_O_Å": 0.984, "next_O_Å": 1.67, "between_those_O_Å": 2.51, "nearest_O's_metals": "In at 2.07 Å (4 O), Nb at 2.28 Å (5 O), In at 2.43 Å (6 O)", "Bader_charge_e": 0.62}]}, "end_over_the_start_eV": {"r²SCAN": 0.25, "HSE06": 0.05, "DD-PBE0": 0.06, "HISS": -0.09, "HSE06, relaxed": 0.06}, "barrier_eV": {"r²SCAN": 0.71, "HSE06": 0.57, "DD-PBE0": 0.58, "HISS": 0.52, "HSE06, relaxed": 0.57}, "barrier's_range_across_methods": {"eV": 0.19, "percent_of_their_mean": 32}, "zero-point_change_eV": 0.0, "rates": {"100 °C": {"prefactor_THz": 2.5, "log10_of_the_rate_per_second": {"r²SCAN": 2.9, "HSE06": 4.7, "DD-PBE0": 4.6, "HISS": 5.4, "HSE06, relaxed": 4.8}, "range_in_decades": 2.5, "H's_rate_over_D's": 1.1}, "250 °C": {"prefactor_THz": 2.5, "log10_of_the_rate_per_second": {"r²SCAN": 5.6, "HSE06": 6.9, "DD-PBE0": 6.8, "HISS": 7.4, "HSE06, relaxed": 6.9}, "range_in_decades": 1.8, "H's_rate_over_D's": 1.1}, "400 °C": {"prefactor_THz": 2.4, "log10_of_the_rate_per_second": {"r²SCAN": 7.1, "HSE06": 8.1, "DD-PBE0": 8.1, "HISS": 8.5, "HSE06, relaxed": 8.2}, "range_in_decades": 1.4, "H's_rate_over_D's": 1.1}}}, {"hop": "the proton moves to another O", "saddles_on_the_way": 2, "H_moves_Å": [1.46], "film's_change": {"furthest_move": "O by 1.93 Å", "move_over_0.5_Å": "3 O", "bonds_broken": "3 In–O and 1 Nb–O", "bonds_made": "1 In–O and 1 Nb–O"}, "saddle": {"its_unstable_mode_moves_most": "H", "hydrogen": [{"nearest_O_Å": 1.161, "next_O_Å": 1.31, "between_those_O_Å": 2.43, "nearest_O's_metals": "Nb at 1.88 Å (6 O), In at 2.38 Å (6 O)", "Bader_charge_e": 0.63}], "atoms_within_3.5_Å_of_the_moving_H_xyz": "H 0.00 0.00 0.00; O 0.87 -0.72 0.28; O -0.81 0.69 -0.77; In 0.77 -0.50 -2.08; O -0.96 -1.62 -1.55; O 2.03 1.83 -0.56; In -0.77 2.71 -0.36; Nb -2.62 -0.50 -0.99; Nb 2.09 -2.02 0.89; O -2.86 -0.69 0.76", "imaginary_wavenumber_cm⁻¹": 915}, "end": {"hydrogen_is": "a hydroxyl", "hydrogen": [{"nearest_O_Å": 0.976, "next_O_Å": 2.07, "between_those_O_Å": 2.8, "nearest_O's_metals": "In at 2.13 Å (4 O), Nb at 2.31 Å (5 O), In at 2.49 Å (6 O)", "Bader_charge_e": 0.6}]}, "end_over_the_start_eV": {"r²SCAN": 0.32, "HSE06": 0.08, "DD-PBE0": 0.09, "HISS": -0.12, "HSE06, relaxed": 0.1}, "barrier_eV": {"r²SCAN": 0.84, "HSE06": 0.65, "DD-PBE0": 0.66, "HISS": 0.53, "HSE06, relaxed": 0.66}, "barrier's_range_across_methods": {"eV": 0.31, "percent_of_their_mean": 46}, "zero-point_change_eV": -0.07, "other_saddles_that_slow_it": [{"over_r²SCAN's_highest_eV": {"r²SCAN": -0.14, "HSE06": -0.08, "DD-PBE0": -0.08, "HISS": -0.01}, "imaginary_wavenumber_cm⁻¹": 119, "zero-point_change_eV": 0.0, "prefactor_THz": {"100 °C": 2.5, "250 °C": 2.5, "400 °C": 2.4}}], "rates": {"100 °C": {"prefactor_THz": 14.0, "log10_of_the_rate_per_second": {"r²SCAN": 1.7, "HSE06": 4.2, "DD-PBE0": 4.1, "HISS": 5.3, "HSE06, relaxed": 4.0}, "range_in_decades": 3.5, "H's_rate_over_D's": 4.6}, "250 °C": {"prefactor_THz": 4.6, "log10_of_the_rate_per_second": {"r²SCAN": 4.5, "HSE06": 6.3, "DD-PBE0": 6.2, "HISS": 7.2, "HSE06, relaxed": 6.1}, "range_in_decades": 2.6, "H's_rate_over_D's": 2.9}, "400 °C": {"prefactor_THz": 2.5, "log10_of_the_rate_per_second": {"r²SCAN": 6.1, "HSE06": 7.5, "DD-PBE0": 7.4, "HISS": 8.2, "HSE06, relaxed": 7.3}, "range_in_decades": 2.1, "H's_rate_over_D's": 2.3}}, "notes": ["Its rates, and H's over D's (in r²SCAN), count the other saddle given too, while the barrier and the prefactor beside them are those of r²SCAN's highest alone. A height over it is from single points at both saddles, as the search left them, with spin tested only at a narrow gap. Relaxed HSE06 takes HSE06's."]}, {"hop": "the proton moves to another O", "saddles_on_the_way": 2, "H_moves_Å": [3.34], "film's_change": {"furthest_move": "O by 1.83 Å", "move_over_0.5_Å": "3 O", "bonds_broken": "3 In–O and 1 Nb–O", "bonds_made": "1 In–O and 1 Nb–O"}, "saddle": {"its_unstable_mode_moves_most": "H", "hydrogen": [{"nearest_O_Å": 1.25, "next_O_Å": 1.26, "between_those_O_Å": 2.51, "nearest_O's_metals": "Nb at 1.87 Å (6 O)", "Bader_charge_e": 0.63}], "atoms_within_3.5_Å_of_the_moving_H_xyz": "H 0.00 0.00 0.00; O 1.23 -0.10 -0.17; O -1.26 -0.01 0.05; O -0.21 -0.70 -2.40; Nb -1.77 0.39 -1.73; O -0.34 1.75 -2.07; Nb 2.73 -1.16 0.23; In -0.52 -2.67 1.29; O 1.52 -2.52 1.09; In 1.44 0.54 -2.76; O -1.15 -1.35 2.73; O -0.44 1.56 3.03", "imaginary_wavenumber_cm⁻¹": 1287}, "end": {"hydrogen_is": "a hydroxyl", "hydrogen": [{"nearest_O_Å": 0.971, "next_O_Å": 2.35, "between_those_O_Å": 2.75, "nearest_O's_metals": "Nb at 1.94 Å (5 O), In at 2.45 Å (5 O)", "Bader_charge_e": 0.62}]}, "end_over_the_start_eV": {"r²SCAN": 0.23, "HSE06": 0.05, "DD-PBE0": 0.06, "HISS": -0.11, "HSE06, relaxed": 0.06}, "barrier_eV": {"r²SCAN": 1.27, "HSE06": 1.17, "DD-PBE0": 1.18, "HISS": 1.16, "HSE06, relaxed": 1.18}, "barrier's_range_across_methods": {"eV": 0.11, "percent_of_their_mean": 9}, "zero-point_change_eV": -0.1, "rates": {"100 °C": {"prefactor_THz": 290.0, "log10_of_the_rate_per_second": {"r²SCAN": -2.7, "HSE06": -1.3, "DD-PBE0": -1.5, "HISS": -1.3, "HSE06, relaxed": -1.4}, "range_in_decades": 1.5, "H's_rate_over_D's": 8.8}, "250 °C": {"prefactor_THz": 48.0, "log10_of_the_rate_per_second": {"r²SCAN": 1.4, "HSE06": 2.4, "DD-PBE0": 2.3, "HISS": 2.5, "HSE06, relaxed": 2.3}, "range_in_decades": 1.1, "H's_rate_over_D's": 3.9}, "400 °C": {"prefactor_THz": 21.0, "log10_of_the_rate_per_second": {"r²SCAN": 3.8, "HSE06": 4.6, "DD-PBE0": 4.5, "HISS": 4.6, "HSE06, relaxed": 4.5}, "range_in_decades": 0.8, "H's_rate_over_D's": 2.8}}}]}, {"charge": "−1", "start": {"hydrogen_is": "H on metal", "hydrogen": [{"nearest_O_Å": 2.552, "its_metals": "In at 1.85 Å (5 O), In at 2.02 Å (5 O)", "Bader_charge_e": -0.42}]}, "search": "22 relaxations at neighbouring places, 14 NEBs and 15 saddles", "ionising": "It can give electrons to the conduction band, as it becomes a hydroxyl. In r²SCAN the lowest such way found has its top 1.11 eV over the start. That is only an upper bound, and has no rate, since the band lies well over its true edge at this k-point. That way is lower than any hop that was found at this charge, so in r²SCAN it would probably ionise first.", "hops": [{"hop": "from H on metal to a hydroxyl", "saddles_on_the_way": 1, "H_moves_Å": [2.05], "film's_change": {"furthest_move": "In by 0.51 Å", "move_over_0.5_Å": "1 In", "bonds_broken": "2 In–O", "bonds_made": "1 In–O"}, "saddle": {"its_unstable_mode_moves_most": "H", "hydrogen": [{"nearest_O_Å": 1.558, "its_metals": "In at 1.74 Å (3 O)", "Bader_charge_e": 0.0}], "atoms_within_3.5_Å_of_the_moving_H_xyz": "H 0.00 0.00 0.00; O 0.01 0.19 -1.55; In 0.98 0.92 1.11; O -0.74 -2.36 -0.47; O -1.52 2.28 0.52; In 2.12 -0.40 -1.82; O 2.83 0.58 -0.03; In -2.54 1.39 -1.00; In -1.06 -1.59 -2.48; O 2.21 -2.37 -0.15; O 0.91 0.99 3.18; Nb 0.45 -3.45 0.29; O -2.88 -0.38 -1.94; O 1.27 -2.58 1.99", "imaginary_wavenumber_cm⁻¹": 985}, "end": {"hydrogen_is": "a hydroxyl", "hydrogen": [{"nearest_O_Å": 0.98, "next_O_Å": 2.52, "between_those_O_Å": 2.79, "nearest_O's_metals": "In at 2.25 Å (6 O), In at 2.29 Å (6 O), In at 2.34 Å (7 O)", "Bader_charge_e": 0.52}], "trapped_electrons": {"of_the_highest_filled_level": "In with 3 O has 31% (and gains 0.91 e)"}}, "end_over_the_start_eV": {"r²SCAN": 0.48, "HSE06": 0.33, "DD-PBE0": 0.35, "HISS": 0.4, "HSE06, relaxed": 0.32}, "barrier_eV": {"r²SCAN": 1.39, "HSE06": 1.32, "DD-PBE0": 1.33, "HISS": 1.4, "HSE06, relaxed": 1.31}, "barrier's_range_across_methods": {"eV": 0.09, "percent_of_their_mean": 7}, "zero-point_change_eV": -0.04, "rates": {"100 °C": {"prefactor_THz": 690.0, "log10_of_the_rate_per_second": {"r²SCAN": -3.9, "HSE06": -3.0, "DD-PBE0": -3.1, "HISS": -4.1, "HSE06, relaxed": -2.8}, "range_in_decades": 1.3, "H's_rate_over_D's": 2.3}, "250 °C": {"prefactor_THz": 440.0, "log10_of_the_rate_per_second": {"r²SCAN": 1.3, "HSE06": 1.9, "DD-PBE0": 1.9, "HISS": 1.1, "HSE06, relaxed": 2.0}, "range_in_decades": 0.9, "H's_rate_over_D's": 1.8}, "400 °C": {"prefactor_THz": 370.0, "log10_of_the_rate_per_second": {"r²SCAN": 4.2, "HSE06": 4.7, "DD-PBE0": 4.6, "HISS": 4.1, "HSE06, relaxed": 4.8}, "range_in_decades": 0.7, "H's_rate_over_D's": 1.6}}, "notes": ["At the end, in r²SCAN, the highest filled level lies over the conduction edge or within 0.3 eV of it, so in a larger cell the band may take its electrons."]}, {"hop": "H moves among the metals", "saddles_on_the_way": 1, "H_moves_Å": [5.23], "film's_change": {"furthest_move": "O by 0.55 Å", "move_over_0.5_Å": "1 O", "bonds_broken": "1 In–O"}, "saddle": {"its_unstable_mode_moves_most": "H", "hydrogen": [{"nearest_O_Å": 2.2, "its_metals": "Nb at 2.08 Å (6 O), Nb at 2.17 Å (5 O), In at 2.18 Å (5 O)", "Bader_charge_e": -0.52}], "atoms_within_3.5_Å_of_the_moving_H_xyz": "H 0.00 0.00 0.00; Nb 0.28 0.48 -2.00; Nb 1.13 1.29 1.33; In 0.23 -2.14 -0.34; O 1.33 1.63 -0.63; O -1.10 -1.07 -1.72; O 1.77 -0.97 -1.32; O -0.69 1.97 1.33; O -0.93 -2.12 1.42; O 0.95 -0.03 2.63; O 2.89 0.43 0.81; O -0.80 1.69 -2.78; Nb 3.17 0.71 -1.20; In -3.08 -1.13 -1.15", "imaginary_wavenumber_cm⁻¹": 96}, "end": {"hydrogen_is": "H on metal", "hydrogen": [{"nearest_O_Å": 2.325, "its_metals": "In at 1.84 Å (5 O), Nb at 2.09 Å (5 O)", "Bader_charge_e": -0.5}]}, "end_over_the_start_eV": {"r²SCAN": 0.92, "HSE06": 1.0, "DD-PBE0": 1.0, "HISS": 1.08}, "barrier_eV": {"r²SCAN": 1.55, "HSE06": 1.64, "DD-PBE0": 1.64, "HISS": 1.82, "HSE06, relaxed": 1.64}, "barrier's_range_across_methods": {"eV": 0.27, "percent_of_their_mean": 16}, "zero-point_change_eV": -0.05, "rates": {"100 °C": {"prefactor_THz": 29.0, "log10_of_the_rate_per_second": {"r²SCAN": -7.4, "HSE06": -8.7, "DD-PBE0": -8.7, "HISS": -11.1, "HSE06, relaxed": -8.7}, "range_in_decades": 3.6, "H's_rate_over_D's": 1.1}, "250 °C": {"prefactor_THz": 22.0, "log10_of_the_rate_per_second": {"r²SCAN": -1.6, "HSE06": -2.5, "DD-PBE0": -2.4, "HISS": -4.1, "HSE06, relaxed": -2.4}, "range_in_decades": 2.6, "H's_rate_over_D's": 1.1}, "400 °C": {"prefactor_THz": 20.0, "log10_of_the_rate_per_second": {"r²SCAN": 1.7, "HSE06": 1.0, "DD-PBE0": 1.0, "HISS": -0.3, "HSE06, relaxed": 1.0}, "range_in_decades": 2.0, "H's_rate_over_D's": 1.1}}, "notes": ["At the end, relaxing in HSE06 led to another structure, with a move of 0.8 Å, so that has no value."]}]}], "note_on_the_runs": "A run of rough relaxations has up to four, with the time of all and the steps of the longest.", "run_times": ["rough r²SCAN relaxations of a search, in our DFT code, 15 runs (161 atoms): 222 to 2,486 s each on 4 vCPUs (AMD EPYC, Intel Xeon).", "rough r²SCAN bands, with their saddles and descents, in our DFT code, 39 runs (161 atoms): 340 to 5,222 s each on 4 vCPUs (AMD EPYC, AMD EPYC 9755, Intel Xeon).", "r²SCAN saddle search and single point, in our DFT code, 6 runs (161 atoms): 241 to 949 s each on 8 vCPUs (AMD EPYC, Intel Xeon).", "single points in HSE06, DD-PBE0, HISS, with the search for lower states, in our DFT code, 7 runs (161 atoms): 43 to 180 s each on one H100.", "HSE06 saddle search and single point, in our DFT code, 3 runs (161 atoms): 37 to 41 s each on one H100.", "r²SCAN relaxation and single point, in our DFT code, 5 runs (161 atoms): 297 to 429 s each on 8 vCPUs (AMD EPYC, Intel Xeon).", "HSE06 relaxation and single point, in our DFT code, 3 runs (161 atoms): 32 to 36 s each on one H100.", "the whole cell's rough r²SCAN force constants, by finite differences, in our DFT code, 7 runs (161 atoms): 2,869 to 10,941 s each on 16 vCPUs (AMD EPYC, Intel Xeon).", "single points in HSE06, DD-PBE0, HISS, with the search for lower states, in our DFT code, 3 runs (161 atoms): 731 to 772 s each on 16 vCPUs (AMD EPYC).", "HSE06 relaxation and single point, in our DFT code, 2 runs (161 atoms): 706 to 734 s each on 16 vCPUs (Intel Xeon).", "HSE06 saddle search and single point, in our DFT code, 2 runs (161 atoms): 1,365 to 1,959 s each on 16 vCPUs (Intel Xeon).", "single points in r²SCAN, HSE06, DD-PBE0, HISS, with the search for lower states, in our DFT code, 2 runs (161 atoms): 46 to 50 s each on one H100."]}